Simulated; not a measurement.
{"formula": "LiGaS2", "space_group": "Pna2_1", "property": "relaxed structure and ground state", "method": {"name": "revPBE", "program": "dft", "in_general": "The crystal is relaxed with density functional theory in a plane-wave PAW code, using revPBE, a GGA functional, with spin. DFT starts from a learned potential's guess (PET-MAD or PET-OMat) where that lies near the starting structure, and from the starting structure too where the guess goes far. A few collinear magnetic orders are tried wherever a moment survives, and the relaxation keeps the starting symmetry unless such an order lowers it. All this is at 0 K, for perfectly ordered crystals, without zero-point energy, spin–orbit coupling, a Hubbard U or long-range dispersion forces."}, "structure": {"cell": {"a": 6.661, "b": 8.024, "c": 6.364}, "sites": [["Li", "4a", 0.0869, 0.1229, 0], ["Ga", "4a", 0.0725, 0.6261, 0.0034], ["S", "4a", 0.0654, 0.6157, 0.3689], ["S", "4a", 0.0956, 0.1368, 0.3906]], "relaxed_in": "revPBE", "starting_structure": "a measured one from the Crystallography Open Database", "before_relaxation": {"space_group": "Pna2_1", "cell": {"a": 6.513, "b": 7.863, "c": 6.218}, "sites": [["Li", "4a", 0.083, 0.123, 0], ["Ga", "4a", 0.0735, 0.626, 0.0068], ["S", "4a", 0.0662, 0.6164, 0.3734], ["S", "4a", 0.0944, 0.1367, 0.392]]}}, "values": {"volume_Å3_per_atom": 21.26, "density_g_per_cm3": 2.75, "formation_energy_eV_per_atom": -1.0, "band_gap_eV": 2.93, "least_direct_gap_eV": 2.93, "magnetic_order": "none"}, "measured": ["Measured at an unlisted temperature: a = 6.513 Å, b = 7.863 Å and c = 6.218 Å (Isaenko et al., Crystal Research and Technology 38, 379, 2003; COD 1531588). The relaxed volume is 6.8% larger. In the measured cell, the relaxed fractional coordinates put every atom within 0.03 Å of its measured place."], "notes_on_the_results": {"notes": ["Relaxed LiGaS₂: space group Pna2_1, 16 atoms in the primitive cell, 21.26 Å³ per atom, 2.75 g/cm³", "Neighbours: Li has 4 S at 2.46 to 2.51 Å [LiS₄ tetrahedron, angles 107 to 114°]. Ga has 4 S (1 at 2.31, 1 at 2.32 and 2 at 2.33 Å) [GaS₄ tetrahedron]. S1 has 2 Ga at 2.31 and 2.33 Å and 2 Li at 2.46 and 2.47 Å. S2 has 2 Ga at 2.32 and 2.33 Å and 2 Li at 2.49 and 2.51 Å. The shortest Li–Ga distance is 3.80 Å, Ga–Ga 3.88 Å and Li–Li 3.91 Å.", "Formation energy: −1.000 eV per atom, from bcc Li (space group Im-3m), α-Ga (space group Cmce) and orthorhombic S₈ (space group Fddd).", "Magnetism: no moments survive from a start with parallel spins.", "Band gap (revPBE): 2.93 eV, direct, at Γ."]}, "run_times": {"this_calculation": ["revPBE single point, 2 runs (16 atoms): 9 s (36 k-points, spin-polarised) and 11 s (120 k-points) on 4 vCPUs (AMD EPYC).", "revPBE relaxation (16 atoms, 36 k-points, 6 steps): 10 s on 4 vCPUs (AMD EPYC).", "revPBE single point with band energies, 2 runs (16 atoms, 36 k-points): 7 s (bands at 4 k-points) and 16 s (bands at 55 k-points) on 4 vCPUs (AMD EPYC).", "Together these used 3.5 vCPU-minutes."]}}